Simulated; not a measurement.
{"formula": "LaNiPtSn2", "space_group": "P2_1/m", "property": "plasma frequency and Fermi velocity", "method": {"name": "r²SCAN", "program": "The DFT code and BoltzTraP2 26.3.1", "known_error": "In our tests on 28 metals, its plasma frequencies missed the measured ones by 13% in the median and were mostly too high, most of all in the magnets Fe and FeSn, at 1.7 and 2.6 times the measured."}, "notes": ["BoltzTraP2 interpolated the bands from 5430 irreducible k-points. The sums over the Fermi surface are at 300 K, without spin–orbit coupling. The plasma frequency is Drude's, unscreened. All electrons are taken to have one mean free path λ, which isn't calculated. Correlations that make electrons heavier are left out."], "values": {"plasma_frequency_eV": 4.05, "rms_fermi_velocity_1e5_m_per_s": 4.93, "resistivity_times_mean_free_path_1e-16_ohm_m2": 15.5, "lowest_plasma_frequency_eV": 2.96, "highest_plasma_frequency_eV": 4.5, "resistivity_times_mean_free_path_along_best_axis_1e-16_ohm_m2": 12.4, "resistivity_times_mean_free_path_along_worst_axis_1e-16_ohm_m2": 29.0}, "structure": {"cell": {"a": 4.581, "b": 4.5, "c": 10.478, "beta": 92.71}, "sites": [["La", "2e", 0.2242, 0.25, 0.2368], ["Ni", "2e", 0.825, 0.25, 0.0023], ["Pt", "2e", 0.2649, 0.25, 0.638], ["Sn", "2e", 0.3032, 0.25, 0.8936], ["Sn", "2e", 0.751, 0.25, 0.5013]], "relaxed_in": "r²SCAN", "starting_structure": "a calculated one from the Open Quantum Materials Database"}, "ground_state": {"method": "r²SCAN", "program": "dft", "energy_above_hull_meV_per_atom": 3, "magnetic_order": "none"}, "notes_on_the_results": {"notes": ["The plasma frequency is 2.96 eV at 2° from the normal to the ab plane and 4.50 across that direction, with a root mean square of 4.05. On their own k-mesh, these sums have 0.56 states per eV and atom at the Fermi level.", "The resistivity times λ is 12.4 × 10⁻¹⁶ Ω m² along a, 12.8 along b and 29.0 normal to the ab plane, with a harmonic mean of 15.5."]}, "run_times": {"this_property": ["r²SCAN single point with band energies, 14 runs (10 atoms, 210 k-points): from 13 s (bands at 105 k-points) to 41 s (bands at 1,086 k-points) on 16 vCPUs (AMD EPYC), summing to 7.0 min.", "BoltzTraP2, band interpolation and Boltzmann transport, 4 runs (10 atoms, 6 bands): from 3 s (270 irreducible k-points) to 14 s (1,901 irreducible k-points) on 4 vCPUs (AMD EPYC), summing to 25 s.", "BoltzTraP2, band interpolation and Boltzmann transport (10 atoms, 6 bands, 5,430 irreducible k-points): 64 s on 32 vCPUs (Intel Xeon).", "Together these used 2.5 vCPU-hours."]}}